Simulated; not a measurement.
{"formula": "Ta2V2AuC3", "space_group": "P6_3/mmc", "property": "orbital make-up of the electronic states", "method": {"name": "r²SCAN, with Löwdin's projections of the states", "program": "our DFT code", "known_error": "In our tests on 61 crystals, our DFT code and VASP agreed within 0.05 eV on a centre and 1 point on a share nine times in ten, but another choice of orbitals often changes a share by 10 to 60% of itself, and typically moves a centre by 0.1 eV, or by 0.3 for an early metal's d and 0.7 for a metal's p."}, "notes": ["Our DFT code projects the states on free atoms' orbitals, made orthogonal by Löwdin's method, and our own script averages over energy, so counts and shares are approximate.", "A shell's centre is the mean energy of the middle 80% of its filled states, over all its element's atoms, and its marks are the means around their 10% and 90% points. Its count includes its share of the bonds, so a formally empty shell has one too.", "Energies are from the Fermi level, and states are counted down to −12 eV, or −17 for Ta 5d, V 3d and C 2p. A shell may have gaps between its marks, so its centre is a mean and needn't be a level. Weight in a distant band can pull a mark far out, and the centre too.", "Densities of states are of both spins, and are converged to about 5%, except beside narrow peaks and in dips. Those at the Fermi level are averaged over about 0.1 eV, so beside a steep edge they take in its tail.", "The rest of the states lies in shells that aren't named, such as most elements' outer s, or in no orbital, as between the atoms. Most metals' empty p shells aren't projected on, so their neighbours' counts and shares take in part of that weight.", "These states are calculated without spin–orbit coupling, which would split Au 5d and Ta 5d.", "The remaining notes are on the crystal's structure and ground state.", "r²SCAN can give a metal moments that are too large, or that the real one lacks, and can choose the wrong order."], "caution": "The crystal's structure or ground state is in some doubt; see the notes after the results.", "structure": {"cell": {"a": 3.062, "c": 23.515}, "sites": [["Ta", "4f", "1/3", "2/3", 0.0572], ["V", "4e", 0, 0, 0.1564], ["Au", "2c", "1/3", "2/3", 0.25], ["C", "2a", 0, 0, 0], ["C", "4f", "1/3", "2/3", 0.6139]], "relaxed_in": "r²SCAN", "starting_structure": "a calculated one, made by putting other elements into a structure from the Materials Project or the Crystallography Open Database and relaxing it with the learned potential PET-OMat"}, "values": {"filled_shells": {"Ta 5d": {"electrons_per_atom": 3.8, "centre_eV": null, "lower_mark_eV": null, "upper_mark_eV": -1.0}, "V 3d": {"electrons_per_atom": 3.8, "centre_eV": -2.4, "lower_mark_eV": -6.1, "upper_mark_eV": -0.3}, "Au 5d": {"electrons_per_atom": 9.6, "centre_eV": -4.61, "lower_mark_eV": -5.8, "upper_mark_eV": -2.9}, "C 2p": {"electrons_per_atom": 3.4, "centre_eV": -4.68, "lower_mark_eV": -6.7, "upper_mark_eV": -2.5}}, "states_at_the_fermi_level_per_eV_per_atom": 0.63, "mean_states_per_eV_per_atom_in_ranges_from_the_fermi_level": {"−1.5 to 0 eV": 0.53, "−0.3 to 0 eV": 0.54, "0 to 0.3 eV": 0.4, "0 to 1.5 eV": 0.54}, "shares_at_the_fermi_level_percent": {"V 3d": 68, "Ta 5d": 13, "Au 5d": 6, "C 2p": 5, "the rest": 8}, "states_at_the_fermi_level_per_eV_per_atom_of_its_element": {"Ta 5d": 0.33, "V 3d": 1.71, "Au 5d": 0.31, "C 2p": 0.09}}, "ground_state": {"method": "r²SCAN", "program": "our DFT code", "energy_above_hull_meV_per_atom": 40, "magnetic_order": "antiferromagnetic", "kind_of_order_is_decided_in_this_method": false}, "notes_on_the_results": {"notes": ["Part of Ta 5d lies far down, among the s bands, which pull its lower mark down to −11.1 eV, and can pull its centre too, which comes out at −4.89 eV, so neither is given as a value.", "Within 1.5 eV of the Fermi level the density of states, per eV and atom and averaged over about 0.1 eV, is highest (0.86) at −0.90 eV. It stays above half of that from −1.08 to +0.13 eV. Within 1.5 eV of the Fermi level it is lowest (0.29) at +0.25 eV.", "The remaining notes are on the crystal's structure and ground state.", "The magnetic order is undecided, since the lowest states are too close to rank with confidence."]}, "run_times": {"this_property": ["Our DFT code, r²SCAN single point with density of states (32 atoms, 252 k-points, 819-point k-mesh for the density of states, spin-polarised): 2.6 min on 16 vCPUs (AMD EPYC)."]}}